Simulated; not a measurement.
{"formula": "PdSnSe4", "space_group": "C2/m", "property": "one free layer's structure and bands, and the energy to peel it off the crystal", "method": {"name": "r²SCAN+rVV10, with HSE06 for the gap that is marked so", "program": "dft", "known_error": "In our tests its exfoliation energies lay within the wide scatter of measurements for three crystals and 35% under the one measurement for a fourth, the gaps of 11 monolayers were on average a fifth narrower than tunnelling spectra give on a substrate (which itself narrows them), and the ionisation energies of three dichalcogenides were within 0.15 eV of the usual values on a substrate, so that with the narrow gaps their affinities came out 0.4 to 0.6 eV too large, while wide-gap BN's ionisation energy was 1.5 eV too small. Those tests were all without HSE06."}, "notes": ["The layer's other figures leave out spin–orbit coupling.", "The shortest contact between the crystal's layers is Se–Se.", "The layer was relaxed with about 14 Å of vacuum between its images, keeping its symmetry, and wasn't tested for distortions or unstable vibrations. Its cell is converged to about 0.3% by its stress, with any steps made between relaxations in fixed cells.", "The space group and the ground state are the bulk crystal's, as are the sizes of the errors in the later notes, though their warnings about the method hold for the layer too."], "caution": "Some of these results are doubtful; see the notes after them.", "values": {"exfoliation_energy_meV_per_Å2": 24.2, "exfoliation_energy_meV_per_atom": 99, "layer_band_gap_eV": 0.67, "layer_gap_is_direct": false, "layer_least_direct_gap_eV": 0.88, "layer_valence_top_at": "Γ", "layer_conduction_bottom_at": "a point 0.5 of the way from Γ to S", "layer_band_gap_hse06_eV": 1.15, "layer_band_gap_with_spin_orbit_eV": 0.68, "layer_ionisation_energy_eV": 5.91, "layer_electron_affinity_eV": 5.24, "layer_magnetic_order": "none", "layer_thickness_between_outermost_nuclei_Å": 3.02, "layer_strain_when_freed_percent": {"least": -0.8, "greatest": -0.4}, "layer_spacing_in_the_crystal_Å": 5.72, "shortest_contact_between_layers_Å": 3.55}, "structure": {"free_layer": {"layer_group_in_its_standard_setting": "p2/m11", "cell": {"a": 3.751, "b": 6.453, "gamma": 90.0}, "columns": ["element", "x", "y", "height_Å"], "atoms": [["Pd", 0.0, 0.0, 0.0], ["Sn", 0.5, 0.5, 0.0], ["Se", 0.0, 0.6855, -1.512], ["Se", 0.5, 0.1466, -1.398], ["Se", 0.5, 0.8534, 1.398], ["Se", 0.0, 0.3145, 1.512]], "relaxed_in": "r²SCAN+rVV10"}, "bulk_crystal": {"cell": {"a": 11.631, "b": 3.782, "c": 6.48, "beta": 100.63}, "sites": [["Pd", "2a", 0, 0, 0], ["Sn", "2d", 0, 0.5, 0.5], ["Se", "4i", 0.1317, 0, 0.3571], ["Se", "4i", 0.3784, 0, 0.1062]], "relaxed_in": "r²SCAN+rVV10", "starting_structure": "a calculated one from the Open Quantum Materials Database"}}, "ground_state": {"method": "r²SCAN+rVV10", "program": "dft", "energy_above_hull_meV_per_atom": 0, "magnetic_order": "none"}, "notes_on_the_results": {"notes": ["Where the edges lie is less sure than the gap, since other valleys may come close.", "In HSE06, by the DFT code, at the same positions and without spin–orbit coupling, the layer's gap is 1.15 eV, indirect by 0.10 eV. The crystal's gap in HSE06 is 0.38 eV.", "In the DFT code's r²SCAN+rVV10, the layer's gap is 0.68 eV with spin–orbit coupling and 0.67 eV without.", "The remaining notes are on the crystal's structure and ground state.", "The crystal's relaxation began in space group P-1 with 6 atoms in the primitive cell, and ended within 0.03 Å of the higher symmetry of space group C2/m.", "In r²SCAN+rVV10, a gap as narrow as this crystal's is often half the real one, or less."]}, "run_times": {"this_property": ["r²SCAN+rVV10 single point, 10 runs (6 atoms, 280 k-points): 9 to 14 s each on 16 vCPUs (AMD EPYC), summing to 1.9 min.", "r²SCAN+rVV10 single point, 3 runs (6 atoms): from 9 s to 12 s (both of those: 40 k-points, cell with vacuum) on 4 vCPUs (AMD EPYC), summing to 31 s.", "r²SCAN+rVV10 relaxation in a fixed cell, 4 runs (6 atoms, 40 k-points, cell with vacuum): from 8 s to 11 s (both of those: 5 steps) on 16 vCPUs (AMD EPYC), summing to 39 s.", "r²SCAN+rVV10 single point with band energies, 2 runs (6 atoms, 40 k-points, bands at 108 k-points, cell with vacuum): 16 to 17 s each on 16 vCPUs (AMD EPYC).", "r²SCAN+rVV10 single point with band energies, 2 runs (6 atoms, 40 k-points, bands at 37 k-points, cell with vacuum): 20 to 22 s each on 4 vCPUs (AMD EPYC).", "HSE06 single point with band energies (6 atoms, 50 k-points, bands at 7 k-points): 29 s on 32 vCPUs (AMD EPYC).", "HSE06 single point with band energies, 4 runs (6 atoms, 112 k-points): from 26 s (bands at 7 k-points) to 34 s (bands at 6 k-points) on 16 vCPUs (AMD EPYC), summing to 1.9 min.", "HSE06 single point (6 atoms, 50 k-points): 88 s on 32 vCPUs (AMD EPYC).", "HSE06 single point (6 atoms, 112 k-points): 88 s on 16 vCPUs (AMD EPYC).", "r²SCAN+rVV10+SOC single point with band energies (6 atoms, 30 k-points, bands at 14 k-points): 13 s on 16 vCPUs (AMD EPYC).", "Together these used 2.9 vCPU-hours."]}}